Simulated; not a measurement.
{"formula": "CuSO4", "space_group": "P-42c", "property": "band gap", "method": {"name": "HSE06, without phonons or spin–orbit coupling", "program": "dft", "known_error": "In our tests on nine magnetic oxides of copper, HSE06's gap was always wider than the measured one, by 1.4 eV on average."}, "notes": ["Excitations within a partly filled d shell can absorb light far below this gap.", "The remaining notes are on the crystal's structure and ground state.", "r²SCAN can choose the wrong magnetic order, or give one to a crystal that really has none."], "caution": "The crystal's structure or ground state is in some doubt; see the notes after the results.", "structure": {"cell": {"a": 4.955, "c": 6.252}, "sites": [["Cu", "2e", 0, 0, 0], ["S", "2b", 0.5, 0, 0.25], ["O", "8n", 0.1741, 0.3246, 0.6154]], "relaxed_in": "r²SCAN", "starting_structure": "a calculated one from the Alexandria database"}, "values": {"band_gap_eV": 3.16, "gap_type": "indirect", "valence_top_at": "R", "conduction_bottom_at": "A", "least_direct_gap_eV": 3.37, "least_direct_gap_at": "R", "sizes_of_the_largest_moments_within_atomic_spheres_μB": {"Cu": 0.78}}, "measured": ["Measured on CuSO4 (Pnma): ordered moment 1 μB (powder, for Cu, neutron diffraction).", "Measured on CuSO4 (CuSO4 type, Pnma): ordered moment 0.8 μB (for Cu, neutron diffraction).", "Measured on CuSO4 (Pnma): ordered moment 1 μB (for Cu, roughly, by neutron diffraction)."], "ground_state": {"method": "r²SCAN", "program": "dft", "energy_above_hull_meV_per_atom": 110, "band_gap_eV": 0.93, "magnetic_order": "antiferromagnetic"}, "notes_on_the_results": {"notes": ["The remaining notes are on the crystal's structure and ground state.", "The crystal's relaxation moved far from the starting structure.", "The crystal lies 110 meV per atom above another structure of this formula, a measured one (COD 9009830) in space group Pnma."]}, "run_times": {"this_property": ["HSE06 single point with band energies (12 atoms, 54 k-points, bands at 9 k-points, spin-polarised): 67 s on 16 vCPUs (Intel Xeon)."]}}